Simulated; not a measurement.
{"formula": "La2Au3Sn6", "space_group": "Cmcm", "property": "electric field gradients and quadrupole couplings", "method": {"name": "r²SCAN", "program": "dft", "known_error": "These runs use's own PAW data, which differ from the ground state's."}, "notes": ["The gradients are for atoms at rest. Vzz is the tensor's principal value of largest size. A coupling is the size of eQVzz/h, for the isotope's tabulated quadrupole moment Q (Stone, IAEA, INDC(NDS)-0833, 2021). A site's number counts its element's sites in the structure's order.", "Spin–orbit coupling is left out, which can move the gradients at and beside Au and Sn. In our tests it moved some heavy elements' by next to nothing, and Bi's in Bi₂Se₃ by over half."], "caution": "Some of these results are doubtful; see the notes after them.", "structure": {"cell": {"a": 6.577, "b": 26.308, "c": 6.543}, "sites": [["La", "4c", 0, 0.0944, 0.25], ["La", "4c", 0, 0.404, 0.25], ["Au", "4c", 0, 0.8489, 0.25], ["Au", "8e", 0.2786, 0, 0], ["Sn", "4c", 0, 0.5694, 0.25], ["Sn", "4c", 0, 0.9517, 0.25], ["Sn", "16h", 0.2264, 0.3043, 0.5237]], "relaxed_in": "r²SCAN", "starting_structure": "a guess, made by putting other elements into another crystal's structure, and relaxing or resizing it with learned potentials"}, "values": {"sites": {"La1": {"Vzz_1e21_V_per_m2": -2.54, "asymmetry": 0.67, "isotope": "139La", "quadrupole_coupling_size_MHz": 12.6, "highest_NQR_line_MHz": 2.58}, "La2": {"Vzz_1e21_V_per_m2": 2.15, "asymmetry": 0.11, "isotope": "139La", "quadrupole_coupling_size_MHz": 10.7, "highest_NQR_line_MHz": 2.29}, "Au1": {"Vzz_1e21_V_per_m2": -4.88, "asymmetry": 0.03, "Vzz_axis": "along b (towards a neighbouring Sn)", "isotope": "197Au", "quadrupole_coupling_size_MHz": 64.6, "highest_NQR_line_MHz": 32.3}, "Au2": {"Vzz_1e21_V_per_m2": 7.28, "asymmetry": 0.23, "Vzz_axis": "at 60° to its shortest bond (to Sn)", "isotope": "197Au", "quadrupole_coupling_size_MHz": 96.3, "highest_NQR_line_MHz": 48.6}, "Sn1": {"Vzz_1e21_V_per_m2": 12.3, "asymmetry": 0.06}, "Sn2": {"Vzz_1e21_V_per_m2": -3.49, "asymmetry": 0.85}, "Sn3": {"Vzz_1e21_V_per_m2": -9.36, "asymmetry": 0.05}}}, "ground_state": {"method": "r²SCAN", "program": "dft", "energy_above_hull_meV_per_atom": 0, "magnetic_order": "none"}, "notes_on_the_results": {"notes": ["At Au1, a coarser mesh of k-points changes the gradient by 6%.", "By Löwdin's projections in the DFT code, Au1's d orbitals hold 9.60 electrons, and dxy + dx²−y² − (dxz + dyz)/2 − dz² is −0.06, with z along the axis of Vzz; Au2's d orbitals hold 9.63 electrons, and dxy + dx²−y² − (dxz + dyz)/2 − dz² is −0.02, with z along the axis of Vzz. These counts move charge from anions to cations, so they compare only between sites with like neighbours, and to about 0.03 electron. A positive imbalance makes Vzz more positive, but uneven p orbitals, which aren't counted, often outweigh it.", "The gradient at Au1 and Au2 is less sure than the known error says. Those of linear gold(I) were 11 to 38% too small, and those of square-planar gold(III) up to 1.9 mm/s off, most of all where the measured one is near zero.", "At La1, La2, Sn1, Sn2 and Sn3, a coarser mesh of k-points may change the gradient by up to a quarter, or by 0.04 × 10²¹ V/m² where it is small.", "Where the asymmetry is near 1, Vzz's sign and axis say little."]}, "run_times": {"this_property": ["r²SCAN single point with electric field gradients (22 atoms, 360 k-points): 50 s on 16 vCPUs (Intel Xeon).", "r²SCAN single point with electric field gradients on a coarser k-mesh as a check (22 atoms, 160 k-points): 4.0 min on 4 vCPUs (Intel Xeon).", "r²SCAN single point (22 atoms, 160 k-points): 25 s on 16 vCPUs (AMD EPYC).", "Together these used 36 vCPU-minutes."]}}